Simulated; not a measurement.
{"formula": "La2NiAu3Sn4", "space_group": "P-4m2", "property": "relaxed structure and formation energy", "method": {"name": "r²SCAN", "program": "our DFT code", "known_error": "On alloys and other crystals with few anions or none in our tests, it missed measured formation enthalpies by 0.05 eV per atom and volumes by 1.5% on average. Its competing phases and elements may have used any of our builds. Put on one zero, their energies agreed within 0.13 meV per atom in nine of ten, but about one magnetic run in fifty ended in another state."}, "notes": ["A learned potential took the relaxation's first steps, and DFT finished it. No distortion of lower symmetry was looked for, except any that an order of spins or orbitals brings, so the crystal may be unstable against one.", "The values with spin–orbit coupling rest on a further run, with no atom moved. All the others leave it out. In our tests on six compounds, our DFT code and VASP differed by 0.01 eV per atom on average in the coupling's effect on the formation energy.", "The hull is built from a list of measured and predicted phases of these elements, in the same method. Most of those were relaxed by a learned potential and then loosely by DFT, which in a few left the potential's cell as it was.", "In our tests the cohesive energies of 22 transition metals missed by 0.4 eV per atom on average, and a compound carries its elements' errors in proportion.", "The states at the Fermi level are averaged over about 0.1 eV.", "A label such as Au1 counts that element's sites, in the structure's order.", "The formation energy is relative to double hcp La, ferromagnetic fcc Ni, fcc Au and grey Sn.", "Our list of phases has no other structure of this formula, so none was compared.", "r²SCAN puts grey tin, the reference for Sn, about 0.1 eV per atom too far below white tin, the metal (against the real difference in Mehl et al., arXiv:2010.07168). So a metal's formation energy can be about 0.1 eV too high for each Sn atom, as our fit to measured intermetallics also finds, with a wide scatter. That changes its energy above the hull only where elemental Sn is a competing phase."], "values": {"formation_energy_eV_per_atom": -0.614, "energy_above_hull_meV_per_atom": 55, "cohesive_energy_eV_per_atom": 4.2, "band_gap_eV": 0.0, "states_at_fermi_level_per_eV_per_atom": 0.49, "unenhanced_sommerfeld_coefficient_mJ_per_K2_per_mol_of_atoms": 1.15, "density_g_per_cm3": 9.87, "volume_Å3_per_atom": 23.59, "magnetic_order": "none", "formation_energy_with_spin_orbit_eV_per_atom": -0.629, "band_gap_with_spin_orbit_eV": 0.0, "states_at_fermi_level_with_spin_orbit_per_eV_per_atom": 0.5, "dimensions_of_bonding": 3, "is_polar": false, "nearest_neighbours_Å": {"Au–Sn": 2.66, "Ni–Sn": 2.66, "La–Ni": 3.45}, "neighbours": {"La": "2 Ni at 3.45 Å, 6 Au (2 at 3.45 and 4 at 3.54 Å) and 9 Sn (4 at 3.47, 4 at 3.80 and 1 at 3.90 Å)", "Ni": "4 Sn at 2.66 Å, 4 Au at 3.25 Å and 4 La at 3.45 Å", "Au1": "4 Sn at 2.66 Å, 4 Ni at 3.25 Å and 4 La at 3.45 Å", "Au2": "5 Sn (1 at 2.66 and 4 at 2.80 Å) and 4 La at 3.54 Å", "Sn1 and Sn2": "4 Au at 2.80 Å, 4 Sn at 3.25 Å and 4 La at 3.80 Å [distorted cuboctahedron]", "Sn3": "2 Ni at 2.66 Å, 3 Au at 2.66 Å and 4 La at 3.47 Å [1 more La at 3.90 Å]"}, "lowest_mixture_of_other_formulas": [{"formula": "LaAu2Sn2", "space_group": "P2_1/m", "share_of_atoms": 0.5, "formation_energy_eV_per_atom": -0.669, "structure_is_from": "our own calculations"}, {"formula": "LaNiAuSn2", "space_group": "P4/nmm", "share_of_atoms": 0.5, "formation_energy_eV_per_atom": -0.67, "structure_is_from": "OQMD"}], "energy_above_that_mixture_meV_per_atom": 55}, "structure": {"cell": {"a": 4.592, "c": 11.184}, "sites": [["La", "2g", 0, 0.5, 0.2298], ["Ni", "1a", 0, 0, 0], ["Au", "1b", 0.5, 0.5, 0], ["Au", "2g", 0, 0.5, 0.6432], ["Sn", "1c", 0.5, 0.5, 0.5], ["Sn", "1d", 0, 0, 0.5], ["Sn", "2g", 0, 0.5, 0.8807]], "relaxed_in": "r²SCAN", "before_relaxation": {"source": "a calculated one from the Alexandria database", "space_group": "P-4m2", "cell": {"a": 4.605, "c": 11.41}, "sites": [["La", "2g", 0, 0.5, 0.2275], ["Ni", "1a", 0, 0, 0], ["Au", "1b", 0.5, 0.5, 0], ["Au", "2g", 0, 0.5, 0.6455], ["Sn", "1c", 0.5, 0.5, 0.5], ["Sn", "1d", 0, 0, 0.5], ["Sn", "2g", 0, 0.5, 0.8798]]}}, "notes_on_the_results": {"notes": ["No lower state came from starting with parallel or opposed spins."]}, "run_times": {"relaxation_and_ground_state": ["The learned potential PET-OMat, first guess at the structure, which DFT may not use (10 atoms): 9 s on 4 vCPUs (AMD EPYC).", "Our DFT code, r²SCAN single point, 8 runs: from 12 s (10 atoms, 128 k-points, light settings) to 59 s (20 atoms, 64 k-points, spin-polarised, light settings) on 4 vCPUs (AMD EPYC), summing to 4.1 min.", "Our DFT code, r²SCAN single point (20 atoms, 64 k-points, spin-polarised, light settings): 26 s on 16 vCPUs (AMD EPYC).", "Our DFT code, r²SCAN relaxation (10 atoms, 192 k-points, 6 steps): 21 s on 16 vCPUs (AMD EPYC).", "Our DFT code, r²SCAN single point with band energies (10 atoms, 196 k-points, bands at 93 k-points): 19 s on 16 vCPUs (AMD EPYC).", "Our DFT code, r²SCAN single point with density of states (10 atoms, 147 k-points, 1,176-point k-mesh for the density of states): 14 s on 16 vCPUs (AMD EPYC).", "Our DFT code, r²SCAN+SOC single point with density of states (10 atoms, 147 k-points, 1,176-point k-mesh for the density of states): 50 s on 16 vCPUs (AMD EPYC).", "Together these used 52 vCPU-minutes."]}}